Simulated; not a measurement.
{"formula": "KCu2F8", "space_group": "I422", "property": "magnetic ground state among collinear orders", "method": {"name": "r²SCAN", "program": "dft", "known_error": "On oxides and halides that come out as metals without a U in our tests, it told rightly whether a magnet has a net moment or is an antiferromagnet in 25 of 44, and gave moments to 32 of 38 that have no magnetic order. Its competing phases and elements may have used any of our builds. Put on one zero, their energies agreed within 0.13 meV per atom in nine of ten, but about one magnetic run in fifty ended in another state."}, "notes": ["The moments are spins alone, and a site's is that within a sphere whose radius is about 0.4 of its atom's shortest bond.", "Without a U, r²SCAN can turn an insulating oxide or halide with moments into a metal.", "r²SCAN can give a metal moments that are too large, or that the real one lacks, and can choose the wrong order."], "caution": "Some of these results are doubtful; see the notes after them.", "values": {"magnetic_order": "ferromagnetic", "kind_of_order_is_decided_in_this_method": false, "net_moment_μB_per_formula_unit": 1.0, "magnetisation_T": 0.067, "site_moments_μB": {"Cu": 0.17, "F": 0.08}, "spin_polarisation_at_fermi_level_percent": -100, "whole_band_gap_of_the_insulating_spin_eV": 2.17, "list_of_orders": [{"order": "parallel spins", "energy_meV_per_magnetic_atom": 0}, {"order": "spins opposed in none of the Cu–Cu pairs at 3.78 Å, none at 5.34 Å and all at 6.14 Å", "energy_meV_per_magnetic_atom": 0.4}, {"order": "spins opposed in half of the Cu–Cu pairs at 3.78 Å, all at 5.34 Å and none at 6.14 Å", "energy_meV_per_magnetic_atom": 5.2}, {"order": "spins opposed in half of the Cu–Cu pairs at 3.78 Å, half at 5.34 Å and half at 6.14 Å", "energy_meV_per_magnetic_atom": 6.6}]}, "structure": {"cell": {"a": 5.34, "c": 12.289}, "sites": [["K", "2a", 0, 0, 0], ["Cu", "4d", 0, 0.5, 0.25], ["F", "16k", 0.1659, 0.3366, 0.6514]], "relaxed_in": "r²SCAN", "starting_structure": "a calculated one from the Alexandria database"}, "ground_state": {"method": "r²SCAN", "program": "dft", "energy_above_hull_meV_per_atom": 142}, "notes_on_the_results": {"notes": ["By their coarse meshes of k-points, the list's energies can be several meV off.", "The polarisation is averaged over about 0.1 eV, and is negative since it favours the minority spin.", "The magnetic order is undecided, since the lowest states are too close to rank with confidence. One of them has opposed spins and no net moment, and the values are for another.", "This is the lowest state found from eight collinear starts. The list's distances and energies, per Cu, are from rougher runs with fewer k-points, on the structure relaxed from parallel spins. With the full k-points, and relaxed only where that promised a gain, the best other state lies 0.4 meV per Cu higher. The list leaves out further states, from +15.0 up.", "The ground state's Fermi level lies about 0.2 eV below a gap of about 1.7 eV, with 1 hole between them for every 11 atoms. It is a half-metal, with its gap in the majority spin."]}}